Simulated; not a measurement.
{"formula": "Sr2AgSbO6", "space_group": "P2_1/c", "property": "Seebeck coefficient against doping and temperature", "of": {"carriers": "holes"}, "method": {"name": "Boltzmann equation at a constant relaxation time, on r²SCAN's bands with spin–orbit coupling", "program": "The DFT code and BoltzTraP2 26.3.1", "known_error": "In our only tests with gaps over 1 eV in r²SCAN, on three oxides and TiCoSb, whose gaps reach 2.2 eV, it fell short of all 14 measured coefficients, typically by a third. Our checks add no k-points between the lines that a note describes, so a value can occasionally be off by several times what they show, above all where many bands cross near an edge, as in a supercell."}, "notes": ["Each mass is that of one parabolic band with as many holes and the same conductivity or Seebeck coefficient. Those are of the holes alone, and count the undoped crystal's own among them.", "The values without an axis are for grains of all orientations side by side. In so low a symmetry the axes are the conductivity's principal ones, which are found anew at each doping and temperature.", "While one sign of carrier conducts, the coefficient depends on how the relaxation time changes with energy, and not on its length. The second set of values has scattering in proportion to the density of states, which in doped crystals missed measurements by more, nearly always falling short, and sometimes had the wrong sign.", "Doping only moves the Fermi level in the static crystal's bands, which is crude at 10²¹ per cm³. Phonon drag and polarons are left out, and whether the crystal can be so doped or so heated isn't calculated.", "The remaining notes are on the crystal's structure and ground state.", "In our tests on oxides and fluorides of Cu or Ag that is beyond divalent, the gap in r²SCAN was typically 45 to 65% narrower than HSE06's, which may itself be too wide."], "caution": "Some of these results are doubtful; see the notes after them.", "structure": {"cell": {"a": 5.26, "b": 5.475, "c": 10.874, "beta": 115.37}, "sites": [["Ag", "2a", 0, 0, 0], ["Sr", "4e", 0.2836, 0.0154, 0.7586], ["Sb", "2d", 0.5, 0, 0.5], ["O", "4e", 0.2238, 0.0053, 0.3114], ["O", "4e", 0.2971, 0.7414, 0.0672], ["O", "4e", 0.3227, 0.2351, 0.067]], "relaxed_in": "r²SCAN", "starting_structure": "a calculated one from the Alexandria database"}, "values": {"net_doping_per_cm3": [1e+18, 1e+19, 1e+20, 1e+21], "seebeck_coefficient_microvolt_per_K": {"300 K": [673, 476, 291, 149], "600 K": [797, 599, 402, 213], "900 K": [732, 643, 446, 250]}, "seebeck_coefficient_with_scattering_by_density_of_states_microvolt_per_K": {"300 K": [550, 353, 163, 43], "600 K": [687, 489, 294, 120], "900 K": [646, 562, 366, 177]}, "seebeck_coefficient_by_axis_microvolt_per_K": {"best conducting": {"300 K": [660, 464, 279, 144], "600 K": [788, 590, 393, 206], "900 K": [614, 632, 436, 240]}, "second": {"300 K": [691, 494, 307, 152], "600 K": [803, 605, 408, 217], "900 K": [828, 647, 449, 253]}, "third": {"300 K": [670, 473, 289, 158], "600 K": [807, 609, 412, 225], "900 K": [851, 663, 466, 271]}}, "conductivity_over_relaxation_time_1e18_per_ohm_m_s": {"300 K": [0.009, 0.09, 0.85, 6.8], "600 K": [0.0057, 0.057, 0.56, 5.1], "900 K": [0.0045, 0.041, 0.4, 3.8]}, "conductivity_over_relaxation_time_by_axis_1e18_per_ohm_m_s": {"best conducting": {"300 K": [0.013, 0.13, 1.2, 9.3], "600 K": [0.0078, 0.078, 0.76, 6.8], "900 K": [0.0062, 0.054, 0.53, 4.9]}, "second": {"300 K": [0.0097, 0.097, 0.94, 8.2], "600 K": [0.0067, 0.067, 0.67, 6.1], "900 K": [0.0052, 0.049, 0.49, 4.6]}, "third": {"300 K": [0.0039, 0.039, 0.36, 2.9], "600 K": [0.0025, 0.025, 0.25, 2.3], "900 K": [0.002, 0.019, 0.19, 1.8]}}, "undoped_seebeck_coefficient_microvolt_per_K": {"900 K": -237}, "undoped_seebeck_coefficient_with_scattering_by_density_of_states_microvolt_per_K": {"900 K": -316}, "undoped_seebeck_coefficient_by_axis_microvolt_per_K": {"best conducting": {"900 K": -541}, "second": {"900 K": 637}, "third": {"900 K": 823}}, "undoped_conductivity_over_relaxation_time_1e18_per_ohm_m_s": {"900 K": 0.0021}, "undoped_conductivity_over_relaxation_time_by_axis_1e18_per_ohm_m_s": {"best conducting": {"900 K": 0.0048}, "second": {"900 K": 0.0012}, "third": {"900 K": 0.00042}}, "undoped_carriers_of_each_sign_per_cm3": {"900 K": 1.9e+17}, "fermi_level_below_the_valence_band_top_eV": {"300 K": [-0.13, -0.07, -0.01, 0.07], "600 K": [-0.34, -0.23, -0.11, 0.02], "900 K": [-0.58, -0.41, -0.23, -0.04]}, "conductivity_mass_in_electron_masses": {"300 K": [3.1, 3.1, 3.3, 4.1], "600 K": [5.0, 5.0, 5.0, 5.5], "900 K": [6.9, 6.9, 7.0, 7.4]}, "seebeck_mass_in_electron_masses": {"300 K": [4.0, 4.1, 4.4, 6.1], "600 K": [5.2, 5.2, 5.3, 5.4], "900 K": [5.0, 5.0, 5.0, 4.9]}, "highest_power_factor_over_relaxation_time_1e10_W_per_m_K2_s": {"300 K": 15, "600 K": 23, "900 K": 24}, "doping_at_that_power_factor_per_cm3": {"300 K": 1e+21, "600 K": 1e+21, "900 K": 1e+21}, "seebeck_coefficient_at_that_power_factor_microvolt_per_K": {"300 K": 149, "600 K": 213, "900 K": 250}, "gap_of_these_bands_eV": 1.45}, "ground_state": {"method": "r²SCAN", "program": "dft", "energy_above_hull_meV_per_atom": 46, "magnetic_order": "none"}, "notes_on_the_results": {"notes": ["The undoped crystal's own electrons and holes change the coefficient by 10 μV/K or more up to 10¹⁸ per cm³ at 900 K, and the second set's often at heavier doping and lower temperature too. Those values hang on the gap, and on giving electrons and holes the same relaxation time. r²SCAN usually makes a gap too narrow.", "The bands have a gap of 1.45 eV, against a gap of 1.45 eV without spin–orbit coupling.", "Within 0.3 eV of their top, the valence bands have maxima at Γ (one valley), at Γ (one valley, 0.06 eV lower), at the zone-boundary point k = (0.5, 0.5, −0.5) (one valley, shared by 2 bands, 0.12 eV lower), at the zone-boundary point k = (0, 0, 0.5) (one valley, 0.21 eV lower) and further off at other points. Here k is in the reciprocal axes of the conventional cell. Valleys with a barrier of under 15 meV between them count as one. Where two bands cross, the interpolation can make the crossing look like a valley.", "The sums count the calculated bands' states within 1.2 eV of the band edges, with BoltzTraP2's limit on the Fermi function's argument (fd._FD_XMAX) set to 60. For the second set, our script finds the mean squared velocity at each energy in bins of 0.005 meV, on up to eight randomly shifted k-meshes.", "BoltzTraP2 interpolated the bands from 481 k-points that symmetry leaves distinct, and misses further points near the edges by about 2 meV. The crystal's lattice planes lie up to 9.8 Å apart, so each k-point near a band edge was put on a line of 12 across the zone, at right angles to those planes. As a check, the sums were repeated with lines of half as many, and with a Fourier series that is smoother from one line to the next, each time with other random shifts. That changes the given tables of Seebeck coefficients and conductivities by 3% or less, with a coefficient's size taken as at least 86 μV/K and at most 500.", "The undoped values hang on the gap, and the coefficient above all on the assumption that electrons and holes have the same relaxation time. At 300 and 600 K so few carriers cross the gap that they aren't given.", "The highest power factor is sought among the dopings of 10¹⁷ to 10²¹ per cm³ that give the coefficient the carriers' own sign, and leave the Fermi level within 0.5 eV of the gap. At 300, 600 and 900 K it is still rising at one of those limits."]}, "run_times": {"this_property": ["r²SCAN+SOC single point with band energies, 2 runs (20 atoms, 36 k-points): 61 s (bands at 48 k-points) and 2.1 min (bands at 162 k-points) on 16 vCPUs (Intel Xeon).", "r²SCAN+SOC single point with band energies, 2 runs (20 atoms, 36 k-points): 2.4 min (bands at 158 k-points) and 3.7 min (bands at 159 k-points) on 16 vCPUs (Intel Xeon).", "BoltzTraP2, band interpolation and Boltzmann transport, 3 runs (20 atoms, 20 bands): from 15 s (244 irreducible k-points) to 20 s (481 irreducible k-points) on 4 vCPUs (AMD EPYC), summing to 53 s.", "BoltzTraP2, band interpolation and search for valleys (20 atoms, 20 bands, 170 irreducible k-points): 3 s on 4 vCPUs (AMD EPYC).", "Together these used 2.5 vCPU-hours."]}}